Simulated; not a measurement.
{"formula": "SrAs2O6", "space_group": "P-31m", "property": "orbital make-up of the electronic states", "method": {"name": "r²SCAN, with Löwdin's projections of the states", "program": "our DFT code", "known_error": "In our tests on 61 crystals, our DFT code and VASP agreed within 0.05 eV on a centre and 1 point on a share nine times in ten, but another choice of orbitals often changes a share by 10 to 60% of itself, and typically moves a centre by 0.1 eV, or by 0.3 for an early metal's d and 0.7 for a metal's p."}, "notes": ["Our DFT code projects the states on free atoms' orbitals, made orthogonal by Löwdin's method, and our own script averages over energy, so counts and shares are approximate.", "A shell's centre is the mean energy of the middle 80% of its filled states, over all its element's atoms, and its marks are the means around their 10% and 90% points. Its count includes its share of the bonds, so a formally empty shell has one too.", "What a shell has below the lowest energy that is counted, as in the 2s bands of N, O and F, is left out, so its count can be short.", "Energies are from the valence-band top, and states are counted down to −12 eV, or −17 for As 4s. A shell may have gaps between its marks, so its centre is a mean and needn't be a level. Weight in a distant band can pull a mark far out, and the centre too.", "The shares of the highest filled and the lowest empty state are means over any states that are degenerate with them. Those within 0.3 eV can differ, since a flatter band nearby can outweigh that state.", "The empty d shell of Sr is projected on for the shares, and not for the counts.", "The d shell of Sr is wide enough to take in part of the neighbours' states, so its weight in the filled states can be too high.", "The remaining notes are on the crystal's structure and ground state.", "The gap in r²SCAN is typically 20 to 30% too narrow, by our tests."], "caution": "Some of these results are doubtful; see the notes after them.", "values": {"filled_shells": {"As 4s": {"electrons_per_atom": 0.7, "centre_eV": -9.0, "lower_mark_eV": -10.9, "upper_mark_eV": -7.0}, "As 4p": {"electrons_per_atom": 1.2, "centre_eV": -4.86, "lower_mark_eV": -6.4, "upper_mark_eV": -2.9}, "O 2p": {"electrons_per_atom": 5.0, "centre_eV": -2.07, "lower_mark_eV": -5.9, "upper_mark_eV": -0.2}}, "shares_within_0.3_eV_of_the_valence_band_top_percent": {"O 2p": 97, "Sr 4d": 1, "the rest": 2}, "shares_within_0.3_eV_of_the_conduction_band_bottom_percent": {"As 4s": 30, "O 2p": 27, "Sr 4d": 1, "the rest": 42}, "shares_of_the_highest_filled_state_percent": {"O 2p": 98, "the rest": 1}, "shares_of_the_lowest_empty_state_percent": {"As 4s": 29, "O 2p": 23, "Sr 4d": 1, "the rest": 47}}, "structure": {"cell": {"a": 4.871, "c": 5.46}, "sites": [["Sr", "1a", 0, 0, 0], ["As", "2d", "1/3", "2/3", 0.5], ["O", "6k", 0.3829, 0, 0.31]], "relaxed_in": "r²SCAN", "starting_structure": "a calculated one from the Materials Project"}, "ground_state": {"method": "r²SCAN", "program": "our DFT code", "energy_above_hull_meV_per_atom": 0, "magnetic_order": "none"}, "notes_on_the_results": {"notes": ["The rest of the states lies in shells that aren't named, such as most elements' outer s, or in no orbital, as between the atoms. At the conduction-band bottom it is so large that the named shells are a poor description. Most metals' empty p shells aren't projected on, so their neighbours' counts and shares take in part of that weight."]}, "run_times": {"this_property": ["Our DFT code, r²SCAN single point with density of states, 2 runs (9 atoms, 180 k-points, 1,690-point k-mesh for the density of states): 4 to 9 s each on 16 vCPUs (AMD EPYC).", "Of these, the runs added for the analysis of the shells used 64 vCPU-seconds.", "Of these, the runs added for the analysis of the band edges used 2.4 vCPU-minutes."]}}